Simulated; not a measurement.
{"formula": "V3Ru3Si2", "space_group": "R3m", "property": "optical response and colour of a metal", "method": {"name": "r²SCAN", "program": "dft", "known_error": "In our tests on 21 metals, its reflectance near 633 nm missed the measured one by 4 percentage points in the median, but by 19 to 28 in copper, TiN and AuAl₂, and in an earlier test by 38 in VN."}, "notes": ["The spectrum is that of independent particles, without local fields or spin–orbit coupling. The free electrons' damping isn't calculated, but taken as 0.1 eV. The transitions between bands are smeared by 0.1 eV, and their lifetimes, which would smooth peaks and dips, are left out.", "A reflectance is a flat surface's at normal incidence, and the colour is that of its mirror reflection in daylight. They and ε are means over polarisations. The film is free-standing and has that mean ε, and the sunlight is AM1.5G. The sphere is far smaller than the wavelength, and a value for a range is a mean over photon energy.", "These are the figures of the magnetic order that is given, and can change much with that order. The plasma energy and colour can be far off if the moments are false.", "The lowest plasmon is taken as the first energy at which ε₁ rises through zero with an ε₂ under 2, or under 5 if that zero is sharp. The strongest peak of energy loss can lie far higher. Over 8 eV ε₁ often grazes zero, so the plasmon can be many eV wide, and another zero could have counted. Its energy hasn't been tested against measurement.", "The remaining notes are on the crystal's structure and ground state.", "r²SCAN can give a metal moments that are too large, or that the real one lacks, and can choose the wrong order."], "structure": {"cell": {"a": 4.167, "c": 20.428}, "sites": [["V", "3a", 0, 0, 0], ["V", "3a", 0, 0, 0.1209], ["V", "3a", 0, 0, 0.4968], ["Ru", "3a", 0, 0, 0.3712], ["Ru", "3a", 0, 0, 0.6222], ["Ru", "3a", 0, 0, 0.8718], ["Si", "3a", 0, 0, 0.2464], ["Si", "3a", 0, 0, 0.7472]], "relaxed_in": "r²SCAN", "starting_structure": "a calculated one from the Alexandria database"}, "values": {"unscreened_plasma_energy_of_free_electrons_eV": 1.98, "least_unscreened_plasma_energy_over_polarisations_eV": 1.9, "polarisation_of_plasmon_and_onset": "none, as they are those of the mean ε", "lowest_plasmon_eV": 20.91, "interband_onset_eV": null, "reflectance_percent": {"450 nm": 60, "550 nm": 56, "633 nm": 55, "650 nm": 55}, "permittivity_at_633_nm": {"ε1": 22, "ε2": 29}, "interband_ε2": {"0.5 eV": 35, "0.75 eV": 23, "1 eV": 21, "1.25 eV": 22, "1.5 eV": 30, "2 eV": 29, "3 eV": 29, "5 eV": 13}, "colour_CIELAB": {"L*": 80, "a*": 0, "b*": -2, "C*": 2}, "sunlight_absorbed_by_an_opaque_piece_percent": 44, "daylight_through_a_10_nm_film_percent": 12, "width_of_hyperbolic_range_eV": 0.0, "absorption_of_a_small_sphere_in_water_um2_per_um3": {"400 to 700 nm": 6.5, "700 to 1350 nm": 2.3}, "mean_interband_ε2_from_800_to_2500_nm": 25}, "ground_state": {"method": "r²SCAN", "program": "dft", "energy_above_hull_meV_per_atom": 14, "magnetic_order": "ferrimagnetic"}, "notes_on_the_results": {"notes": ["The free electrons' plasma energy is 1.98 eV (2.0 across c and 1.9 along c). The mean ε₁ first rises through zero at 0.20 eV, but with an ε₂ of 84 that is too damped to count as a plasmon. The lowest zero that is sharp, or has little loss, is the plasmon at 20.91 eV.", "Up to 8 eV, the mean ε₂ of the transitions between bands has a local peak of 36 at 2.5 eV. It is already over 1 at 0.3 eV, the lowest energy that is looked at, so no onset is given. A clear window, in which it stays under 1 just above the plasmon, is looked for only where the plasmon lies under 5 eV.", "The absorption of a small sphere of it in water has no strong, clear peak between 0.5 and 5 eV, but rises to 42 μm² per μm³ by 5 eV. The sphere's plasmon needs ε₁ near −3.5 and a small ε₂."]}, "run_times": {"this_property": ["r²SCAN single point with independent-particle optics (8 atoms, 864 k-points, 112 bands, k·p interpolation between the k-points, spin-polarised): 3.6 min on 4 vCPUs (AMD EPYC)."]}}